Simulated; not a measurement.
{"material": "amorphous SiO₂/largely crystalline HfO₂ with an oxide layer of 75% Tb and 25% Mg", "family": "dipole layers between amorphous silica and largely crystalline hafnia", "design": {"dopant": "Tb", "codopant": "Mg", "share": 25}, "added_cations_1e14_per_cm2": {"Mg": 1.81, "Tb": 5.44}, "method": "Learned potentials made this structure. NEP89 quenched the two films, and PET-MAD relaxed them, and then, with every mass set to 25 u, melted the middle of the stack at 5000 K, held it at 3200 K for 4.5 ps, cooled it to 1400 K in 9 ps and then to 100 K, and relaxed it. r²SCAN in our DFT code at 500 eV (PAW, Γ point, dipole correction) then relaxed it for up to 12 steps, towards 0.12 eV/Å. Atoms tagged 0 stayed where the potentials put them, and those tagged 2 moved as one body. The undoped stacks' and crystalline oxides' values were calculated beforehand in our DFT code, with the same PAW files. A threshold shift is the vacuum step of a blank, which is the same stack with a layer of HfO₂, less this stack's. The learned potential is poor for open 4f shells, so it melted Y in place of Tb, and only the DFT relaxation tells the two apart. There Tb is trivalent, with its 4f electrons held in the core, so their levels are left out of the gap.", "check_against_measurements": "This method missed its check: for six elements, differences between mean shifts were 0.32 V off, where 0.25 was allowed and predicting no change gives 0.44. That supports a large change's direction, and not its size. The other quantities are unchecked. No measured shift was compared for Tb.", "limits": "There is no silicon channel, gate metal or fixed charge, and the layer was put at the interface by hand. The potentials have no explicit long-range electrostatics. PET-MAD's energies favour large dipoles more than r²SCAN's do, so it probably exaggerates differences between layers. The slab's free faces can set its gap. The melt's height is fixed by an assumed volume for each oxide, which the added thickness mostly repeats.", "note": "This is one small glass. Its step scatters from glass to glass by 0.6 to 1.2 V, depending on the layer, so only the mean of many is a prediction. A state's shares are as our DFT code divides it among the atoms, and another division would give other shares.", "caution": "Some of these results are doubtful; see the notes after them.", "zero_of_the_shifts": "The blank only adds HfO₂ to HfO₂, which should shift nothing, yet its vacuum step lies 0.26 ± 0.05 V from that of the stack with no layer, for an unknown cause. So the zero of these shifts is unsure by about that much, and those from the blank were mostly more negative than the measured ones.", "threshold_shift_of_all_cells_V": {"mean": -0.389, "standard_error": 0.071, "cells": 128, "mean_from_the_stack_with_no_layer": -0.124}, "r2SCAN": {"vacuum_step_hafnia_less_silica_eV": -1.17, "slab_gap_eV": 3.719, "highest_filled_state_shares": {"O": 0.97, "Si": 0.01, "Hf": 0.01, "Tb": 0.01, "Mg": 0.0}, "lowest_empty_state_shares": {"O": 0.39, "Si": 0.0, "Hf": 0.6, "Tb": 0.0, "Mg": 0.0}, "threshold_shift_V": 0.396, "largest_force_left_eV_per_angstrom": 0.071, "dopants": {"Mg": {"effective_coordination_number": 4.19, "oxygen_bond_angstrom": 2.027, "share_of_its_oxygens_on_Si": 0.0, "share_of_its_oxygens_on_Hf": 1.0}, "Tb": {"effective_coordination_number": 5.24, "oxygen_bond_angstrom": 2.285, "share_of_its_oxygens_on_Si": 0.52, "share_of_its_oxygens_on_Hf": 0.56}}, "Si_O_Si_bridges": 41, "oxygens_on_one_Si": 14, "O_O_bonds": 0}, "structure_from_the_learned_potentials": {"cell_angstrom": [10.5, 10.5, 29.0], "elements": "O O O O O O Si O O O O Si O Si O O O O O O Si Si O O O Si O O Si Si O O Si O O O Si Si O O O Si O Si O Si O O O O O Si Si Si O O Si Si O Si O Si O Si O O O Si O O O Si O O O Hf O O O Hf Hf Hf O O O Hf Hf O O O O O O O O O O O Hf O O Hf O Hf O Hf O O Hf Hf O O Hf O O Hf Hf Hf O O O O O Hf Hf Hf O O O O O O Hf O O O Hf Hf O O Hf Hf O O Tb O O O Tb O O Mg Tb Tb Tb Tb O O O O O O Mg", "tags": "1000110101101101010001000110101111010011010010111001100011011011001000101211222212112122121222211111122121122121211221122221211112122112111222121111111111111111111", "positions_angstrom": [[10.186, 4.945, 12.695], [0.661, 9.747, 8.261], [6.392, 0.08, 5.996], [7.056, 6.276, 7.886], [7.744, 10.41, 13.227], [6.784, 4.049, 9.711], [3.548, 4.322, 8.508], [10.421, 0.979, 12.979], [1.014, 5.761, 5.638], [7.874, 9.893, 10.561], [2.53, 0.827, 12.66], [2.032, 4.522, 5.937], [4.877, 9.13, 13.431], [6.455, 10.19, 9.839], [0.21, 8.219, 6.143], [8.637, 2.172, 9.569], [8.786, 9.761, 6.986], [3.74, 5.318, 9.782], [6.623, 9.384, 8.41], [3.448, 2.837, 9.155], [7.683, 5.137, 8.816], [5.246, 8.475, 11.991], [4.848, 4.446, 7.538], [6.923, 8.059, 6.06], [3.56, 4.6, 5.285], [10.236, 6.03, 9.57], [3.249, 4.561, 14.754], [0.083, 6.417, 8.049], [1.544, 10.252, 9.58], [8.781, 2.547, 8.01], [4.322, 7.208, 11.558], [2.215, 5.481, 11.874], [7.992, 9.321, 12.058], [0.952, 7.661, 13.119], [0.452, 0.403, 5.882], [1.076, 3.017, 12.068], [10.4, 6.648, 6.439], [6.131, 1.59, 6.563], [0.456, 4.659, 10.087], [5.462, 6.037, 14.579], [1.228, 3.154, 5.488], [0.904, 4.589, 11.652], [7.602, 1.926, 7.122], [0.953, 1.858, 6.449], [0.204, 7.147, 10.582], [5.069, 4.354, 5.932], [8.649, 5.909, 9.836], [5.27, 9.504, 10.72], [7.564, 2.681, 11.93], [2.431, 1.623, 7.058], [10.278, 2.245, 7.503], [1.175, 1.368, 11.987], [7.246, 2.582, 10.366], [3.51, 1.493, 8.25], [5.62, 2.829, 5.611], [5.017, 1.381, 7.717], [4.768, 4.653, 14.052], [8.672, 3.264, 16.172], [8.871, 6.285, 5.953], [3.766, 5.685, 11.385], [0.967, 1.055, 10.392], [7.275, 6.494, 6.294], [4.606, 4.749, 12.387], [0.507, 8.243, 11.704], [2.263, 4.556, 7.549], [8.531, 4.134, 7.878], [6.251, 1.318, 9.99], [10.399, 9.663, 6.815], [6.222, 5.468, 5.539], [3.064, 0.186, 9.06], [9.554, 8.894, 12.178], [7.186, 9.444, 6.875], [1.686, 3.966, 17.637], [4.14, 10.282, 23.703], [4.344, 0.682, 15.566], [9.609, 8.083, 19.644], [9.376, 2.635, 21.701], [7.636, 7.842, 23.657], [7.642, 10.284, 23.706], [5.887, 3.883, 23.285], [5.82, 2.497, 19.511], [7.639, 1.224, 22.18], [0.4, 1.639, 19.592], [7.657, 1.432, 19.99], [4.137, 2.589, 23.652], [4.498, 10.275, 17.492], [4.142, 6.469, 22.179], [9.389, 0.105, 21.892], [1.165, 8.466, 17.819], [4.136, 5.032, 23.711], [9.034, 9.783, 18.891], [2.382, 2.629, 21.7], [0.642, 5.029, 23.715], [9.384, 7.883, 21.7], [5.891, 0.106, 21.888], [0.992, 6.082, 15.963], [9.798, 4.531, 18.842], [4.244, 8.622, 16.387], [9.161, 2.784, 19.558], [7.711, 7.034, 20.018], [8.583, 7.906, 14.818], [5.892, 9.134, 23.278], [5.885, 2.632, 21.697], [0.697, 5.821, 18.001], [7.637, 5.034, 23.715], [0.592, 10.386, 18.188], [7.332, 3.995, 19.498], [0.632, 2.587, 23.656], [9.386, 3.884, 23.29], [5.771, 7.919, 19.543], [5.891, 5.353, 21.895], [4.24, 1.361, 20.093], [7.639, 6.472, 22.185], [4.148, 6.712, 20.115], [6.376, 9.377, 18.32], [2.393, 9.131, 23.278], [0.643, 6.466, 22.183], [7.764, 0.272, 17.605], [4.359, 3.727, 18.921], [2.398, 7.878, 21.693], [7.632, 2.59, 23.658], [4.146, 7.84, 23.651], [9.39, 5.356, 21.903], [2.383, 8.011, 19.561], [4.139, 1.22, 22.178], [7.82, 5.56, 18.34], [0.691, 6.658, 19.993], [7.102, 10.176, 15.838], [2.62, 6.532, 18.076], [0.647, 7.837, 23.65], [2.529, 0.604, 17.912], [2.39, 5.351, 21.893], [9.39, 9.135, 23.283], [5.942, 1.368, 17.818], [5.982, 6.443, 18.143], [0.64, 10.278, 23.708], [2.616, 0.416, 14.619], [1.658, 3.9, 15.658], [9.373, 6.89, 17.976], [2.387, 0.103, 21.889], [0.638, 1.219, 22.182], [2.388, 3.882, 23.285], [1.685, 1.999, 15.259], [5.892, 7.881, 21.693], [10.082, 6.494, 14.32], [5.499, 3.248, 14.323], [7.876, 4.61, 16.577], [4.019, 9.103, 19.197], [9.519, 9.893, 14.666], [1.439, 9.474, 15.201], [9.749, 0.126, 16.696], [4.236, 5.556, 18.474], [9.283, 2.859, 13.164], [2.546, 2.461, 19.248], [6.1, 8.035, 15.003], [6.188, 1.242, 14.366], [1.529, 9.188, 10.828], [0.798, 9.337, 20.03], [8.714, 2.325, 17.548], [10.034, 3.823, 15.366], [6.876, 8.101, 12.241], [8.105, 2.284, 14.997], [2.299, 7.919, 16.245]]}, "structure_after_r2SCAN": {"cell_angstrom": [10.5, 10.5, 29.0], "elements": "O O O O O O Si O O O O Si O Si O O O O O O Si Si O O O Si O O Si Si O O Si O O O Si Si O O O Si O Si O Si O O O O O Si Si Si O O Si Si O Si O Si O Si O O O Si O O O Si O O O Hf O O O Hf Hf Hf O O O Hf Hf O O O O O O O O O O O Hf O O Hf O Hf O Hf O O Hf Hf O O Hf O O Hf Hf Hf O O O O O Hf Hf Hf O O O O O O Hf O O O Hf Hf O O Hf Hf O O Tb O O O Tb O O Mg Tb Tb Tb Tb O O O O O O Mg", "tags": "1000110101101101010001000110101111010011010010111001100011011011001000101211222212112122121222211111122121122121211221122221211112122112111222121111111111111111111", "positions_angstrom": [[10.348, 4.91, 12.481], [0.661, 9.747, 8.261], [6.392, 0.08, 5.996], [7.056, 6.276, 7.886], [8.031, 10.422, 13.089], [6.779, 4.08, 9.725], [3.548, 4.322, 8.508], [10.783, 0.92, 12.844], [1.014, 5.761, 5.638], [7.878, 10.048, 10.442], [2.914, 0.778, 12.292], [2.032, 4.522, 5.937], [4.859, 9.257, 13.281], [6.432, 10.275, 9.768], [0.21, 8.219, 6.143], [8.637, 2.216, 9.584], [8.786, 9.761, 6.986], [3.79, 5.365, 9.721], [6.623, 9.384, 8.41], [3.448, 2.837, 9.155], [7.683, 5.137, 8.816], [5.268, 8.562, 11.884], [4.848, 4.446, 7.538], [6.923, 8.059, 6.06], [3.56, 4.6, 5.285], [10.319, 5.946, 9.554], [3.847, 4.871, 14.539], [0.083, 6.417, 8.049], [1.563, 10.238, 9.54], [8.781, 2.547, 8.01], [4.372, 7.282, 11.475], [2.426, 5.448, 11.881], [8.101, 9.387, 11.876], [0.924, 7.827, 13.123], [0.452, 0.403, 5.882], [1.382, 3.006, 11.939], [10.4, 6.648, 6.439], [6.131, 1.59, 6.563], [0.63, 4.584, 9.971], [6.027, 6.283, 14.222], [1.228, 3.154, 5.488], [1.129, 4.572, 11.531], [7.602, 1.926, 7.122], [0.953, 1.858, 6.449], [0.421, 6.979, 10.594], [5.069, 4.354, 5.932], [8.729, 5.842, 9.834], [5.257, 9.576, 10.621], [7.549, 2.58, 11.921], [2.431, 1.623, 7.058], [10.278, 2.245, 7.503], [1.505, 1.352, 11.847], [7.218, 2.602, 10.354], [3.51, 1.493, 8.25], [5.62, 2.829, 5.611], [5.017, 1.381, 7.717], [5.32, 4.889, 13.815], [9.492, 3.346, 15.786], [8.871, 6.285, 5.953], [3.941, 5.724, 11.31], [1.017, 1.066, 10.304], [7.275, 6.494, 6.294], [4.977, 4.855, 12.168], [0.58, 8.201, 11.609], [2.263, 4.556, 7.549], [8.531, 4.134, 7.878], [6.203, 1.393, 9.912], [10.399, 9.663, 6.815], [6.222, 5.468, 5.539], [3.064, 0.186, 9.06], [9.603, 8.849, 11.814], [7.186, 9.444, 6.875], [2.443, 3.975, 17.248], [4.999, 10.322, 23.229], [5.076, 0.67, 15.284], [10.503, 8.149, 19.173], [10.235, 2.676, 21.228], [8.495, 7.882, 23.184], [8.501, 10.325, 23.232], [6.746, 3.923, 22.812], [6.639, 2.621, 19.039], [8.498, 1.265, 21.707], [1.196, 1.685, 19.126], [8.486, 1.504, 19.501], [4.996, 2.629, 23.179], [5.282, 10.408, 17.227], [5.001, 6.51, 21.706], [10.248, 0.146, 21.418], [1.851, 8.442, 17.464], [4.996, 5.073, 23.237], [9.879, 9.844, 18.496], [3.241, 2.669, 21.226], [1.501, 5.069, 23.241], [10.243, 7.923, 21.226], [6.75, 0.146, 21.414], [1.582, 6.053, 15.595], [10.598, 4.629, 18.468], [4.974, 8.705, 16.196], [10.004, 2.873, 19.135], [8.554, 7.078, 19.556], [8.93, 7.863, 14.644], [6.751, 9.175, 22.804], [6.744, 2.673, 21.224], [1.522, 5.853, 17.582], [8.496, 5.074, 23.241], [1.409, 10.43, 17.721], [8.153, 4.083, 19.033], [1.491, 2.627, 23.182], [10.245, 3.924, 22.816], [6.591, 7.98, 19.098], [6.75, 5.394, 21.422], [5.11, 1.409, 19.597], [8.498, 6.513, 21.712], [4.989, 6.729, 19.628], [7.171, 9.538, 18.031], [3.252, 9.172, 22.804], [1.502, 6.507, 21.709], [8.584, 0.392, 17.29], [5.172, 3.824, 18.455], [3.257, 7.918, 21.22], [8.491, 2.631, 23.184], [5.005, 7.88, 23.177], [10.249, 5.397, 21.429], [3.224, 8.056, 19.12], [4.998, 1.26, 21.704], [8.651, 5.677, 17.927], [1.558, 6.691, 19.568], [7.892, 10.274, 15.572], [3.446, 6.602, 17.569], [1.506, 7.878, 23.176], [3.329, 0.66, 17.576], [3.25, 5.391, 21.419], [10.249, 9.176, 22.809], [6.754, 1.531, 17.336], [6.833, 6.552, 17.638], [1.499, 10.318, 23.235], [3.423, 0.231, 14.188], [2.386, 3.828, 15.271], [10.194, 6.953, 17.524], [3.246, 0.143, 21.415], [1.497, 1.259, 21.709], [3.247, 3.923, 22.812], [2.711, 1.999, 14.832], [6.751, 7.922, 21.22], [10.302, 6.263, 14.333], [6.083, 3.548, 14.207], [8.889, 4.833, 16.061], [4.844, 9.177, 18.905], [10.037, 9.771, 14.376], [2.198, 9.513, 15.006], [10.506, 0.228, 16.296], [5.081, 5.638, 17.914], [9.572, 2.781, 12.744], [3.352, 2.537, 18.828], [6.692, 8.253, 14.722], [6.763, 1.53, 14.222], [1.594, 9.145, 10.743], [1.669, 9.413, 19.606], [9.52, 2.449, 17.148], [10.839, 3.679, 14.914], [6.91, 8.25, 12.143], [8.686, 2.465, 14.702], [3.057, 7.906, 15.888]]}, "notes_on_the_results": {"known_limit": "Where our DFT code holds a lanthanide's 4f shell in the core, it uses pslibrary's PAW files with an added f projector. That projector was set by agreement with VASP, so a repeat in VASP isn't wholly independent. "}, "run_times": ["melt and quench of 2 cells with the learned potential PET-MAD, 64 runs (163 atoms): 2,876 to 5,284 s each on 4 vCPUs (AMD EPYC, Intel Xeon).", "r²SCAN relaxation in our DFT code, 128 runs (163 atoms): 132 to 1,214 s each on 16 vCPUs (AMD EPYC, Intel Xeon).", "HSE06 single point in our DFT code, 4 runs (163 atoms): 536 to 1,090 s each on 16 vCPUs (AMD EPYC, Intel Xeon)."]}